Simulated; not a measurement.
{"formula": "ScZr3Sb2", "space_group": "I4mm", "property": "Bader charges", "method": {"name": "r²SCAN, with Bader's analysis of the density", "program": "our DFT code", "known_error": "In our tests on over 100 crystals, our DFT code's and VASP's mean charges of an element differed by 0.01 e in the median, and by about 0.3 e at most, in perchlorates, where our DFT code's match a calculation with all the electrons."}, "notes": ["Sites are numbered by element in the order of the structure's list, and are given only where an element's atoms differ by 0.05 e or more.", "A Bader charge is not an oxidation state: in a salt it's usually smaller, and in an alloy it also counts how the atoms share the space.", "Our own script averages the atoms' charges, and gives any maximum of the density on a bond between two like atoms of a non-metal or metalloid to those atoms.", "Electrons between the atoms, as in an electride, count as an atom's unless the density has a maximum there.", "The values leave out spin–orbit coupling."], "structure": {"cell": {"a": 4.142, "c": 15.957}, "sites": [["Sc", "2a", 0, 0, 0], ["Zr", "2a", 0, 0, 0.3524], ["Zr", "4b", 0, 0.5, 0.1776], ["Sb", "2a", 0, 0, 0.5373], ["Sb", "2a", 0, 0, 0.8166]], "relaxed_in": "r²SCAN", "starting_structure": "a calculated one, made by putting other elements into a structure from the Materials Project or the Crystallography Open Database and relaxing it with the learned potential PET-OMat"}, "values": {"mean_charges_e": {"Sc": 1.45, "Zr": 0.78, "Sb": -1.9}, "charges_of_unlike_sites_e": {"Zr1": 1.16, "Zr2": 0.59}, "mean_basin_volumes_Å3": {"Sc": 12.9, "Zr": 18.8, "Sb": 33.8}}, "ground_state": {"method": "r²SCAN", "program": "our DFT code", "energy_above_hull_meV_per_atom": 3, "magnetic_order": "none"}, "run_times": {"this_property": ["Our DFT code, r²SCAN single point with Bader charges (6 atoms, 800 k-points): 19 s on 4 vCPUs (AMD EPYC)."]}}